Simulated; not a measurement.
{"formula": "BaF2", "space_group": "Fm-3m", "property": "relaxed structure and ground state", "method": {"name": "revPBE", "program": "dft", "in_general": "The crystal is relaxed with density functional theory in a plane-wave PAW code, using revPBE, a GGA functional, with spin. DFT starts from a learned potential's guess (PET-MAD or PET-OMat) where that lies near the starting structure, and from the starting structure too where the guess goes far. A few collinear magnetic orders are tried wherever a moment survives, and the relaxation keeps the starting symmetry unless such an order lowers it. All this is at 0 K, for perfectly ordered crystals, without zero-point energy, spin–orbit coupling, a Hubbard U or long-range dispersion forces."}, "values": {"volume_Å3_per_atom": 21.15, "density_g_per_cm3": 4.59, "formation_energy_eV_per_atom": -3.783, "band_gap_eV": 6.83, "least_direct_gap_eV": 6.9, "magnetic_order": "none"}, "structure": {"cell": {"a": 6.331}, "sites": [["Ba", "4a", 0, 0, 0], ["F", "8c", 0.25, 0.25, 0.25]], "relaxed_in": "revPBE", "starting_structure": "a measured one from the Crystallography Open Database", "before_relaxation": {"space_group": "Fm-3m", "cell": {"a": 6.2}, "sites": [["Ba", "4a", 0, 0, 0], ["F", "8c", 0.25, 0.25, 0.25]]}}, "measured": ["Measured at an unlisted temperature: a = 6.200 Å (Wyckoff, Crystal Structures, volume 1, 1963; COD 9009004). The relaxed volume is 6.5% larger."], "notes_on_the_results": {"notes": ["Relaxed BaF₂: space group Fm-3m, 3 atoms in the primitive cell, 21.15 Å³ per atom, 4.59 g/cm³", "Neighbours: Ba has 8 F at 2.74 Å [BaF₈ cube]. F has 4 Ba at 2.74 Å.", "Formation energy: −3.783 eV per atom, from bcc Ba (space group Im-3m) and F₂ molecules.", "Magnetism: no moments survive from a start with parallel spins.", "Band gap (revPBE): 6.83 eV, indirect, from a point near k = (0.44, 0.44, 0) to Γ. The least direct gap is 6.90 eV, at Γ. Here k is in the reciprocal axes of the conventional cell."]}, "run_times": {"this_calculation": ["revPBE single point, 2 runs (3 atoms): 1 s (9×9×9 k-mesh) and 2 s (6×6×6 k-mesh, spin-polarised) on 4 vCPUs (AMD EPYC).", "revPBE relaxation (3 atoms, 6×6×6 k-mesh, 6 steps): 11 s on 4 vCPUs (Intel Xeon).", "revPBE single point with band energies, 2 runs (3 atoms, 5×5×5 k-mesh): 1 s (bands at 48 k-points) and 2 s (bands at 9 k-points) on 4 vCPUs.", "Together these used 68 vCPU-seconds."]}}